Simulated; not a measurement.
{"formula": "Sr6CaZr(BO3)6", "space_group": "R-3", "property": "point defect", "of": {"defect": "Li on Sr's site"}, "method": {"name": "r²SCAN supercell at one k-point, searched from several starting structures in PBEsol, corrected for its size, and set against HSE06's band edges", "program": "VASP 6.6.1, with our DFT code for the band edges and the permittivity, and pydefect 0.10.1 for the correction", "known_error": "Twenty-four acceptors' levels were 0.26 eV from measured ones on average, and mostly too deep, and localised holes were up to 0.8 eV too deep; formation energies were 0.5 eV off for Schottky and Frenkel pairs, nearly all in halides, and a like calculation of neutral oxygen vacancies was 0.8 eV off."}, "notes": ["Charges from +1 to −1 were calculated, in a supercell of 128 atoms whose images lie 12.3 Å apart. There, at one mean-value k-point, away from Γ, VASP relaxed eight defect structures with PBEsol, and then, with r²SCAN, the best at each charge that the defect held. A relaxation stops, often at its first step in the second functional, once it is predicted to gain under 4 meV more in the first or 8 meV in the second, and that gain is counted. One that runs out of steps may have up to 50 meV left. The size correction (after Kumagai and Oba) uses a static permittivity of 11.7 to 12.0 by axis.", "The remaining notes are on the crystal's structure and ground state.", "The gap in r²SCAN is typically 20 to 30% too narrow, by our tests."], "caution": "Some of these results are doubtful; see the notes after them.", "structure": {"cell": {"a": 12.298, "c": 9.349}, "sites": [["Sr", "18f", 0.0365, 0.4664, 0.3133], ["Ca", "3a", 0, 0, 0], ["Zr", "3b", 0, 0, 0.5], ["B", "18f", 0.0598, 0.1968, 0.2371], ["O", "18f", 0.006, 0.264, 0.1906], ["O", "18f", 0.0353, 0.8673, 0.1531], ["O", "18f", 0.0449, 0.1601, 0.3819]], "relaxed_in": "r²SCAN", "starting_structure": "a calculated one from the Materials Cloud three-dimensional crystals database, as copied in the data set Massive Atomic Diversity"}, "values": {"host_band_gap_eV": 6.08, "stable_charges": [0, -1], "further_charges_may_be_stable": true, "transition_levels": [{"charges": "0/-1", "above_valence_band_eV": 1.64, "below_conduction_band_eV": 4.44, "kind": "hole localised at the defect"}], "formation_energy_with_fermi_level_at_valence_band_top_eV": {"0": 1.62, "-1": 3.26}, "formation_energy_with_fermi_level_in_mid_gap_eV": 0.22, "growth_for_these_energies": {"favours_the_defect": "most", "chemical_potentials_from_elements_at_0_K_eV": {"Li": -2.98, "Sr": -5.77}, "in_equilibrium_with": ["O₂ gas at 1000 K and 1 bar", "solid SrCaB₂O₅ (structure by analogy)", "solid SrZr(BO₃)₂ from OQMD", "solid LiSrBO₃ from the Materials Project"]}, "unpaired_electrons": {"0": 1, "-1": 0}, "capture_of_a_carrier": {"charge_before": 0, "captures": "electron", "zero_phonon_line_eV": 4.44, "relaxation_energy_eV": 1.4, "mean_phonon_energy_meV": 83, "huang_rhys_factor": 16.8, "classical_barrier_to_nonradiative_capture_eV": 1.64, "emission_peak_if_radiative_eV": 3.04, "emission_width_at_300_K_eV": 0.84}}, "ground_state": {"method": "r²SCAN", "program": "our DFT code", "energy_above_hull_meV_per_atom": 0, "magnetic_order": "none"}, "notes_on_the_results": {"notes": ["Aligned by the mean electrostatic potential, HSE06's valence-band top lies 0.84 eV below r²SCAN's, and its conduction-band bottom 0.39 eV above r²SCAN's, whose gap is 4.85 eV with the supercell's settings. Unless it is said below, a deep level stays put while those edges move, so its depth changes by that edge's shift.", "At the level (0/−1) the hole is localised on a pair of O that were 2.40 Å apart. Its energy is taken from the orbital that it empties, in the distorted cell with that orbital filled, since r²SCAN would spread it out, and moves with the valence-band top from r²SCAN to HSE06. It isn't known whether the defect can turn positive, since no starting structure put a second hole into the first one's distortion.", "At a charge of −1, it has 3 O at 1.92 to 1.98 Å and 1 B at 2.93 Å, where Sr had 9 O at 2.48 to 2.93 Å and 2 B at 2.96 to 3.00 Å (of which 1 B is now 3.98 Å away and 6 O are now 3.08 to 3.81 Å away), and lies 1.0 Å off the site. At a charge of 0 the defect has the localised hole. It is shared by two O, which close from 2.40 to 2.20 Å and hold 57% and 35% of its orbital.", "At a charge of 0 the defect can capture an electron from the conduction-band bottom, which frees 4.44 eV. The atoms then move, by 3.2 amu^½ Å in mass-weighted distance, and give 1.40 eV to phonons, so the emission peaks at 3.04 eV. Of that relaxation, 0.39 eV is the correction for the cell's size, mostly for the ions' polarisation beyond it. The motion and its forces are only those within the cell. By the forces that set off that motion, the phonons' mean energy is 83 meV, and so the Huang–Rhys factor is 17. That makes the band 0.81 eV wide at half its height in the cold, and 0.84 eV at 300 K. The two states' parabolas cross 1.6 eV up, which is the classical barrier to capture without light. Any error in HSE06's gap passes into these energies. Stiff modes rule the phonons' mean energy, so the Huang–Rhys factor is a lower bound. The electron is taken from its band's edge, though by this method it first traps itself in this crystal, by 1.22 eV, which would lower the zero-phonon line by as much. In our tests in GaN, this method's emission peaks were 0.15 to 0.9 eV too low.", "By this method a hole also traps itself in the perfect crystal, by 1.06 eV, so no more than the rest of its depth binds it to the defect.", "O₂ is taken as no richer than at 1000 K and 1 bar, and all else is at 0 K. With the Fermi level less than 2.82 eV below the conduction-band bottom its energy is below zero, so it would form until it had pushed the Fermi level back.", "Only the nearest neighbours are listed, so longer bonds may be left out. HSE06 often makes so wide a gap too narrow, by a few tenths of an eV or, in the widest, by over 2 eV, so levels may lie further from one edge or both than is given, and one just inside the true gap may be missed. The edges' error also passes into the formation energies of charged states, and of those with a shallow or localised carrier."]}, "run_times": {"this_property": ["Our DFT code, r²SCAN single point (32 atoms, 3×3×3 k-mesh): 9 s on 4 vCPUs (Intel Xeon 6975P-C).", "Our DFT code, HSE06 single point with band energies (32 atoms, 3×3×3 k-mesh, bands at 1 k-point): 1.8 min on 16 vCPUs (AMD EPYC).", "Our DFT code, r²SCAN single point with band energies (32 atoms, 54 k-points, bands at 4 k-points): 10 s on 16 vCPUs (AMD EPYC).", "Our DFT code, r²SCAN DFPT Γ-point phonons, permittivity and Born charges with their ground state (32 atoms, 3×3×3 k-mesh, further k-points of its own for the field's response): 59 s on 16 vCPUs (AMD EPYC).", "pydefect, finite-size charge corrections, 19 runs: 2 to 3 s each on 4 vCPUs, summing to 51 s.", "Its runs, timed or not, include those on the perfect crystal, and any on an element, but not those behind its hull of competing phases."]}}